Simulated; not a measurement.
{"formula": "Co3PdPt12", "space_group": "P4/mmm", "property": "magnetic ground state among collinear orders", "method": {"name": "r²SCAN", "program": "dft", "known_error": "On metals of V to Ni other than oxides and halides in our tests, it told rightly whether a magnet has a net moment or is an antiferromagnet in 82 of 96, made strong magnets' net moments 14% too large on average, and gave moments to 13 of 22 that have no magnetic order. Its competing phases and elements may have used any of our builds. Put on one zero, their energies agreed within 0.13 meV per atom in nine of ten, but about one magnetic run in fifty ended in another state."}, "notes": ["The moments are spins alone, and a site's is that within a sphere whose radius is about 0.4 of its atom's shortest bond.", "A label such as Co1 counts that element's sites, in the structure's order.", "The values with spin–orbit coupling rest on a further run, with no atom moved and the spins started along c. All the others leave it out.", "Moments that are too large can reverse the polarisation's sign, as they do in iron.", "In our tests r²SCAN made most magnetic metals' net moments too large, a few by over half. A weak moment can be several times too large, and even a large one may not be real."], "caution": "Some of these results are doubtful; see the notes after them.", "structure": {"cell": {"a": 3.882, "c": 15.566}, "sites": [["Co", "1a", 0, 0, 0], ["Co", "2g", 0, 0, 0.249], ["Pd", "1b", 0, 0, 0.5], ["Pt", "1c", 0.5, 0.5, 0], ["Pt", "1d", 0.5, 0.5, 0.5], ["Pt", "2h", 0.5, 0.5, 0.2472], ["Pt", "4i", 0, 0.5, 0.1239], ["Pt", "4i", 0, 0.5, 0.3701]], "relaxed_in": "r²SCAN", "starting_structure": "a calculated one from the Alexandria database"}, "values": {"magnetic_order": "ferromagnetic", "kind_of_order_is_decided_in_this_method": true, "net_moment_μB_per_formula_unit": 9.66, "magnetisation_T": 0.48, "site_moments_μB": {"Co1": 2.31, "Co2": 2.29, "Pd": 0.1, "Pt1": 0.28, "Pt2": 0.21, "Pt3": 0.28, "Pt4": 0.29, "Pt5": 0.22}, "spin_polarisation_at_fermi_level_percent": -3, "with_spin_orbit": {"sizes_of_spin_moments_μB": {"Co": 2.29, "Pt": 0.23}, "net_spin_moment_μB_per_formula_unit": 9.3}, "without_it_on_the_same_k_points": {"sizes_of_spin_moments_μB": {"Co": 2.31, "Pt": 0.24}, "net_spin_moment_μB_per_formula_unit": 9.49}, "list_of_orders": [{"order": "parallel spins", "energy_meV_per_magnetic_atom": 0}, {"order": "spins opposed in none of the Co1–Co1 pairs at 3.88 Å, all of the Co1–Co2 pairs at 3.88 Å and none of the Co2–Co2 pairs at 7.83 Å", "energy_meV_per_magnetic_atom": 5.8}, {"order": "spins opposed in none of the Co1–Co1 pairs at 3.88 Å, none of the Co1–Co2 pairs at 3.88 Å and all of the Co2–Co2 pairs at 7.83 Å", "energy_meV_per_magnetic_atom": 14.9}, {"order": "spins opposed in all of the Co1–Co1 pairs at 3.88 Å, none of the Co1–Co2 pairs at 3.88 Å and none of the Co2–Co2 pairs at 7.83 Å", "energy_meV_per_magnetic_atom": 96}]}, "ground_state": {"method": "r²SCAN", "program": "dft", "energy_above_hull_meV_per_atom": 0}, "notes_on_the_results": {"notes": ["By their coarse meshes of k-points, the list's energies can be several meV off.", "The polarisation is averaged over about 0.1 eV, and is negative since it favours the minority spin.", "This is the lowest state found from 15 collinear starts. The list's distances and energies, per Co, are from rougher runs with fewer k-points, on the structure relaxed from parallel spins. With the two compared states relaxed and with the full k-points, the best other state lies 18.0 meV per Co higher. The list leaves out further states, from +36 up."]}}